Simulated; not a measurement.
{"formula": "Ti4Cu2In5", "space_group": "P2/m", "property": "relaxed structure and formation energy", "method": {"name": "r²SCAN", "program": "dft", "known_error": "On alloys and other crystals with few anions or none in our tests, it missed measured formation enthalpies by 0.05 eV per atom and volumes by 1.5% on average. Its competing phases and elements may have used any of our builds. Put on one zero, their energies agreed within 0.13 meV per atom in nine of ten, but about one magnetic run in fifty ended in another state."}, "notes": ["The hull is built from a list of measured and predicted phases of these elements, in the same method. Most of those were relaxed by a learned potential and then loosely by DFT, which in a few left the potential's cell as it was.", "In our tests the cohesive energies of 22 transition metals missed by 0.4 eV per atom on average, and a compound carries its elements' errors in proportion.", "The states at the Fermi level are averaged over about 0.1 eV.", "A label such as Ti1 counts that element's sites, in the structure's order.", "The formation energy is relative to ω-Ti (lower in r²SCAN than its usual form), fcc Cu and tetragonal In.", "Our list of phases has no other structure of this formula, so none was compared.", "r²SCAN can give a metal moments that are too large, or that the real one lacks, and can choose the wrong order."], "values": {"formation_energy_eV_per_atom": -0.199, "energy_above_hull_meV_per_atom": 41, "cohesive_energy_eV_per_atom": 3.7, "band_gap_eV": 0.0, "states_at_fermi_level_per_eV_per_atom": 0.41, "unenhanced_sommerfeld_coefficient_mJ_per_K2_per_mol_of_atoms": 0.97, "density_g_per_cm3": 7.35, "volume_Å3_per_atom": 18.32, "magnetic_order": "antiferromagnetic", "kind_of_order_is_decided_in_this_method": true, "net_moment_μB_per_formula_unit": 0.0, "dimensions_of_bonding": 3, "is_polar": false, "nearest_neighbours_Å": {"Cu–Cu": 2.49, "Ti–Cu": 2.6, "Cu–In": 2.73, "In–In": 2.94}, "neighbours": {"Ti1": "4 Cu (2 at 2.60 and 2 at 2.63 Å), 6 In (4 at 3.05 and 2 at 3.07 Å) and 2 Ti at 3.07 Å", "Ti2": "2 Cu at 2.63 Å (71° apart), 8 In at 2.94 to 3.07 Å and 2 Ti at 3.07 Å", "Cu": "3 Cu (1 at 2.49 and 2 at 3.07 Å), 6 Ti (2 at 2.60 and 4 at 2.63 Å) and 2 In at 2.73 and 2.80 Å", "In1": "6 In (2 at 2.94, 2 at 2.99 and 2 at 3.07 Å) and 4 Ti at 2.96 Å", "In2": "1 Cu at 2.80 Å, 5 In at 2.99 to 3.24 Å and 6 Ti (2 at 3.05 and 4 at 3.07 Å)", "In3": "1 Cu at 2.73 Å, 5 In (1 at 2.94, 2 at 3.07 and 2 at 3.24 Å) and 6 Ti (2 at 2.94, 2 at 3.04 and 2 at 3.05 Å)"}, "lowest_mixture_of_other_formulas": [{"formula": "Ti2Cu2In", "space_group": "P4_2/mnm", "share_of_atoms": 0.455, "formation_energy_eV_per_atom": -0.223, "structure_is_by_analogy": true}, {"formula": "Ti2In5", "space_group": "P4/mbm", "share_of_atoms": 0.424, "formation_energy_eV_per_atom": -0.251, "structure_is_from": "the Materials Project"}, {"formula": "TiIn", "space_group": "P4/mmm", "share_of_atoms": 0.121, "formation_energy_eV_per_atom": -0.263, "structure_is_from": "the Materials Project"}], "energy_above_that_mixture_meV_per_atom": 41}, "structure": {"cell": {"a": 7.317, "b": 3.073, "c": 8.986, "beta": 94.08}, "sites": [["Ti", "2m", 0.2876, 0, 0.5668], ["Ti", "2m", 0.3078, 0, 0.1464], ["Cu", "2n", 0.4257, 0.5, 0.3707], ["In", "1b", 0, 0.5, 0], ["In", "2n", 0.0425, 0.5, 0.3333], ["In", "2n", 0.3497, 0.5, 0.8589]], "relaxed_in": "r²SCAN", "before_relaxation": {"source": "a calculated one from the Alexandria database", "space_group": "P2/m", "cell": {"a": 7.378, "b": 3.086, "c": 9.078, "beta": 94.44}, "sites": [["Ti", "2m", 0.2866, 0, 0.5664], ["Ti", "2m", 0.3073, 0, 0.1461], ["Cu", "2n", 0.426, 0.5, 0.3709], ["In", "1b", 0, 0.5, 0], ["In", "2n", 0.0421, 0.5, 0.3339], ["In", "2n", 0.3486, 0.5, 0.858]]}}, "notes_on_the_results": {"notes": ["DFT reaches this structure both by itself and after a learned potential has taken the relaxation's first steps. No distortion of lower symmetry was looked for, except any that an order of spins or orbitals brings, so the crystal may be unstable against one.", "The relaxed crystal is itself among the listed phases, one from Alexandria."]}, "run_times": {"relaxation_and_ground_state": ["The learned potential PET-MAD, first guess at the structure, which DFT may not use (11 atoms): 12 s on 4 vCPUs (Intel Xeon).", "r²SCAN single point, 3 runs (11 atoms): from 14 s (160 k-points, light settings) to 20 s (48 k-points, spin-polarised) on 4 vCPUs (AMD EPYC), summing to 53 s.", "r²SCAN single point, 25 runs (spin-polarised): from 10 s (11 atoms, 168 k-points, light settings) to 85 s (44 atoms, 40 k-points, light settings) on 16 vCPUs (AMD EPYC), summing to 13 min.", "r²SCAN relaxation, 3 runs (11 atoms, spin-polarised): from 18 s (84 k-points, 4 steps) to 70 s (440 k-points, 5 steps) on 16 vCPUs (AMD EPYC), summing to 2.0 min.", "r²SCAN single point, 2 runs (22 atoms, spin-polarised, light settings): 83 s (80 k-points) and 2.3 min (96 k-points) on 16 vCPUs (AMD EPYC).", "r²SCAN single point with band energies (11 atoms, 440 k-points, bands at 312 k-points, spin-polarised): 80 s on 16 vCPUs (AMD EPYC).", "Together these used 5.3 vCPU-hours."]}}